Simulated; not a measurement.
{"formula": "Co5Ir", "space_group": "P-62m", "property": "magnetocrystalline anisotropy and orbital moments", "method": {"name": "r²SCAN with spin–orbit coupling, in the projected form, by second variation, summed by tetrahedra, without the spins' canting", "program": "dft", "known_error": "On 20 ferromagnetic metals in our tests, given their measured structures and orders, it had the measured easy direction for 16 and the anisotropy constant within a factor of two for 10, but another order can reverse its sign. r²SCAN has no unique form for spins that can tilt. On 60 random magnets with small cells, in the DFT code but with smearing, older PAW data and coarser k-meshes, the spin–orbit part in its multicollinear form, which we trust less, differed from the projected form's by a median of 21%, and had the other sign for 6."}, "notes": ["The anisotropy field is 2K/M, the magnetic hardness is √(K/μ₀M²), and the bound on the energy product is for a coercivity as large as that field.", "With so heavy an element, second variation can be a third off a self-consistent result.", "The anisotropy is for 0 K, and includes the dipolar energy. We haven't tested the orbital moments against measurements.", "An element's sites are numbered as they come in the structure.", "The remaining notes are on the crystal's structure and ground state.", "The magnetic orders were compared without spin–orbit coupling, which is strong on Ir, and can change which is lowest.", "r²SCAN can give a metal moments that are too large, or that the real one lacks, and can choose the wrong order."], "values": {"anisotropy_constant_MJ_per_m3": 4.22, "anisotropy_energy_meV_per_magnetic_atom": 0.36, "easy_axis": "c", "direction_is_clear_of_the_k_point_error": true, "anisotropy_field_T": 6.4, "magnetic_hardness_parameter": 1.39, "bound_on_the_energy_product_kJ_per_m3": 546, "spin_magnetisation_T": 1.66, "orbital_moments_μB": {"spins along c": {"Co1": 0.113, "Co2": 0.105, "Ir": 0.069}, "spins along a": {"Co1": 0.095, "Co2": 0.099, "Ir": 0.092}}}, "structure": {"cell": {"a": 4.399, "c": 4.083}, "sites": [["Co", "2c", "1/3", "2/3", 0], ["Co", "3g", 0.3425, 0, 0.5], ["Ir", "1a", 0, 0, 0]], "relaxed_in": "r²SCAN", "starting_structure": "a calculated one from the Alexandria database"}, "ground_state": {"method": "r²SCAN", "program": "dft", "energy_above_hull_meV_per_atom": null, "magnetic_order": "ferromagnetic"}, "notes_on_the_results": {"notes": ["Spin–orbit coupling is added to the collinear state by second variation. In r²SCAN the spin moments within atomic spheres are Co1 1.91, Co2 1.97, Ir 0.70 μB. The magnetic atoms are taken to be those of Co1 and Co2.", "The easy axis is c. Spins at right angles to it, along a, cost 0.361 meV per magnetic atom more, so K = 4.22 MJ/m³, to within about 0.21 from the k-points and how they are summed.", "In meV per magnetic atom, the energy along a less that along c is made of +0.357 from spin–orbit coupling in second variation with smearing, +0.002 from removing the smearing and +0.001 from the dipolar fields between the atoms (without a sample's shape). Half the change in each element's spin–orbit energy is Co +0.009, Ir +0.398. That splits what two elements cause together equally between them, and would add up to the first part if second order were exact.", "Orbital moments are means over a site's atoms, projected on orthogonalised (Löwdin) atomic orbitals, in second variation, and positive where parallel to the atom's spin.", "The dipolar part is summed over the spin density of the run without spin–orbit coupling. It leaves out each atom's field on itself, taking an atom to be all the points that lie nearest to it.", "In its projected form, r²SCAN sees the spin density only along the direction that is being tested, so a tilt of the spins away from that direction has no exchange field. Symmetry lets the spins cant when they lie along some of these directions. The projected form leaves out the energy of that canting, which can exceed the whole anisotropy, and reverse its sign.", "The finest k-mesh has 19,683 points. The directions' energies are summed on it by tetrahedra, which have no smearing but converge more slowly with the k-mesh. The density, the spin and orbital moments and the elements' shares have a Gaussian smearing of 0.1 eV. The PAW data and the cutoff, of 627 eV, are the defaults of the DFT code.", "The remaining notes are on the crystal's structure and ground state.", "The energy above the hull isn't given."]}, "run_times": {"this_property": ["r²SCAN single point (6 atoms, 9×9×9 k-mesh, spin-polarised): 20 s on 4 vCPUs (Intel Xeon).", "NumPy and SciPy, dipolar sum over the spin density: 3 s on 4 vCPUs (Intel Xeon).", "r²SCAN single point with force-theorem magnetic anisotropy, continued from the converged state, 2 runs (6 atoms, 9×9×9 k-mesh, spin-polarised): 3.1 min (18×18×18 k-mesh for the non-self-consistent bands) and 6.3 min (27×27×27 k-mesh for the non-self-consistent bands) on 4 vCPUs (Intel Xeon).", "Together these used 39 vCPU-minutes."]}}